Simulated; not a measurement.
{"formula": "Sr2La4P3O2", "space_group": "I4/mmm", "property": "plasma frequency and Fermi velocity", "method": {"name": "r²SCAN+rVV10", "program": "The DFT code and BoltzTraP2 26.3.1", "known_error": "In our tests on 28 metals, its plasma frequencies missed the measured ones by 13% in the median and were mostly too high, most of all in the magnets Fe and FeSn, at 1.7 and 2.6 times the measured."}, "notes": ["BoltzTraP2 interpolated the bands from 525 irreducible k-points. The sums over the Fermi surface are at 300 K, without spin–orbit coupling. The plasma frequency is Drude's, unscreened. All electrons are taken to have one mean free path λ, which isn't calculated. Correlations that make electrons heavier are left out."], "values": {"plasma_frequency_eV": 2.52, "rms_fermi_velocity_1e5_m_per_s": 5.34, "resistivity_times_mean_free_path_1e-16_ohm_m2": 46.1, "lowest_plasma_frequency_eV": 0.26, "highest_plasma_frequency_eV": 3.07, "resistivity_times_mean_free_path_along_best_axis_1e-16_ohm_m2": 30.9, "resistivity_times_mean_free_path_along_worst_axis_1e-16_ohm_m2": null}, "structure": {"cell": {"a": 4.753, "c": 24.265}, "sites": [["Sr", "4e", 0, 0, 0.2981], ["La", "8g", 0, 0.5, 0.0787], ["P", "2a", 0, 0, 0], ["P", "4e", 0, 0, 0.1705], ["O", "4e", 0, 0, 0.3986]], "relaxed_in": "r²SCAN+rVV10", "starting_structure": "a calculated one from the Alexandria database"}, "ground_state": {"method": "r²SCAN+rVV10", "program": "dft", "energy_above_hull_meV_per_atom": 77, "magnetic_order": "none"}, "notes_on_the_results": {"notes": ["The plasma frequency is 3.07 eV in the ab plane and 0.26 along c, with a root mean square of 2.52. On their own k-mesh, these sums have 0.21 states per eV and atom at the Fermi level.", "The resistivity times λ is 30.9 × 10⁻¹⁶ Ω m² in the ab plane and 2700 along c, with a harmonic mean of 46.1. A product of over 999 isn't given as a value, since it is only rough, and the k-mesh's noise can make it far too low."]}, "run_times": {"this_property": ["r²SCAN+rVV10 single point with band energies, 7 runs (11 atoms, 243 k-points): from 6 s (bands at 35 k-points) to 46 s (bands at 320 k-points) on 16 vCPUs, summing to 2.5 min.", "BoltzTraP2, band interpolation and Boltzmann transport, 4 runs (11 atoms, 4 bands): from 4 s (35 irreducible k-points) to 6 s (525 irreducible k-points) on 4 vCPUs (AMD EPYC), summing to 18 s.", "Together these used 40 vCPU-minutes."]}}